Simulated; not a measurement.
{"formula": "Ag2NiGaF8", "space_group": "P2/m", "property": "band gap", "method": {"name": "HSE06, without phonons or spin–orbit coupling", "program": "dft", "known_error": "In our tests on 44 magnetic insulators of 3d metals, HSE06 missed the measured gap, mostly an edge of absorption, by 0.7 eV on average, and was usually too wide."}, "notes": ["Those differ slightly, which adds to the error of any difference between the runs, and can by itself fail a check.", "The least direct gap is taken within one spin.", "HSE06 can hold up moments and open a false gap in a compound that is really a metal, as many with one d electron or a mixed valence are.", "Coordinates of k are in the reciprocal axes of the conventional cell.", "The remaining notes are on the crystal's structure and ground state.", "r²SCAN+U can choose the wrong magnetic order, or give one to a crystal that really has none."], "values": {"band_gap_eV": 0.56, "gap_type": "indirect", "valence_top_at": "Γ", "conduction_bottom_at": "zone-boundary point k = (0, 0.5, 0.5)", "least_direct_gap_eV": 0.74, "least_direct_gap_at": "zone-boundary point k = (0, 0.5, 0)", "sizes_of_the_largest_moments_within_atomic_spheres_μB": {"Ni": 1.77, "Ag": 0.33, "F": 0.14}}, "structure": {"cell": {"a": 5.093, "b": 6.25, "c": 5.068, "beta": 94.18}, "sites": [["Ag", "2i", 0, 0.2571, 0], ["Ni", "1g", 0.5, 0, 0.5], ["Ga", "1h", 0.5, 0.5, 0.5], ["F", "2m", 0.1861, 0, 0.2472], ["F", "2n", 0.1875, 0.5, 0.2772], ["F", "4o", 0.3668, 0.2668, 0.6953]], "relaxed_in": "r²SCAN+U (U = 2.4 eV on Ni)", "starting_structure": "a calculated one from the Alexandria database"}, "ground_state": {"method": "r²SCAN+U", "program": "dft", "energy_above_hull_meV_per_atom": 55, "band_gap_eV": 0.11, "magnetic_order": "ferromagnetic"}, "notes_on_the_results": {"notes": ["Both edges belong to the minority spin."]}, "run_times": {"this_property": ["HSE06 single point with band energies, 2 runs (12 atoms, 48 k-points, spin-polarised): 41 s (bands at 5 k-points) and 44 s (bands at 8 k-points) on 16 vCPUs (AMD EPYC).", "PBEsol+U single point, 2 runs (12 atoms, 20 k-points, spin-polarised): 6 to 7 s each on 4 vCPUs (AMD EPYC).", "PBEsol+U search for the lowest filling of the orbitals (12 atoms, 20 k-points, spin-polarised, light settings): 10 s on 4 vCPUs (AMD EPYC).", "HSE06 single point with band energies (12 atoms, 48 k-points, bands at 8 k-points, spin-polarised): 2.8 min on 16 vCPUs (AMD EPYC).", "Together these used 70 vCPU-minutes."]}}